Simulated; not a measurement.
{"what": "The passage of one Cu atom through monolayer 1H-WSe₂ with one W vacancy.", "series": ["Metals through monolayer 1H-WSe₂ with one W vacancy (the metal changes)", "Cu through openings in monolayer 1H-WSe₂ (the opening changes)", "Cu through sheets with one metal vacancy (the sheet changes)"], "method": "Plane-wave PAW DFT in our DFT code, with a smooth cutoff about 450 eV, Gaussian smearing of 0.01 eV, a dipole correction and a search for lower electronic states at each minimum and top. Structures, and every value that names no other method, are from r²SCAN+rVV10 on Γ alone, at its own lattice constant. The values of HSE06+rVV10, rev-vdW-DF2, RPBE are single points at those structures, and not their own minima or saddles. HSE06's rVV10 has our DFT code's own fitted damping. RPBE has no dispersion. Each value under energies includes the change that r²SCAN+rVV10 gave on a Γ-centred 3×3 k-mesh. The periodic cell is neutral, with one guest, and the sheet free-standing, with no substrate, metal film or field. Energies are static, with no zero-point or thermal terms, and with collinear spin and no spin–orbit coupling.", "search": "The learned potential PET-MAD-S 1.6 proposed the structures: it dropped the atom on up to ten spots of each face (or of one, where they're alike) and put it at 16 random places in the sheet, all within 2.5 Å of the defect's middle, and relaxed 1 way through, of which 1 had its minima relaxed in DFT. The minima and tops given here were then relaxed in r²SCAN+rVV10, with every atom free and the cell fixed, the tops by a climbing elastic band. The atom was also dropped into the widest channel, and straight over the potential's best landing, in r²SCAN+rVV10 itself. The path is the lowest over all those hops, which may be joined through copies by symmetry. Hops that looked far lower than the highest weren't climbed. No path was tried on which the atom stays behind in place of one of the sheet's, so a lower route may exist. The landings and the path were chosen on the coarser k-mesh. In choosing the deepest minimum, one more within 0.15 eV of the lowest was also compared on the finer one.", "lab_check": "The barriers are unchecked, as we found no measured one for a metal's passage through a known opening. Against related measurements, mostly on supported sheets or bulk crystals, r²SCAN+rVV10 missed two of our marks. Taking a top under the free atom's energy plus 0.3 eV as passable, it gave 4 of 5 reported outcomes (3 of them inferred with DFT's help), but not the only one that was blocked, Au at bilayer silica. For K on graphene it gave a binding 46% (0.46 eV) stronger, and a height just over 7% lower, than those on graphite, against marks of 25% and 7%. It met our marks on 6 bond lengths in graphene's holes (1.2% off on average; 4 are EXAFS fits of N-doped carbon powders) and on adatoms' sites and magnetism (5 of 6 right, but not Co's site).", "known_errors": "The search can miss a lower path or minimum. A second one, with other random starts and twice the effort, moved 5 of 58 random cases' barriers by over 0.1 eV: one down by 0.4 eV (53%), and four up by 8 to 14%. Another learned potential led DFT to a barrier over 0.1 eV lower in 2 of 27 (by 4 to 5%), and to such a deeper minimum in 1 of 28 (by 7% of its binding). Cells about twice as large moved 10 barriers by 0.05 eV on average (1.5% of their mean, but 45% of the smallest), and their binding energies by up to 7%, though the cases that depend most on the k-mesh weren't among them. In 4 cases VASP, on the same structures, differed by up to 0.02 eV in the barrier (at most 8%) and up to 0.13 eV in the binding energy (29% of that one).", "definitions": "A minimum counts if the guest has pulled none of the sheet's atoms from its place and lies within 3.3 Å of the defect's axis, or else only where no other was found. A landing is the lowest such one that an atom dropped from that side relaxed into, which can lie within the sheet, or at which the proposed paths stopped at over 2.2 Å from the middle on that side, if the way from there has the same top. A barrier is the path's top over that landing, so it leaves out the energy to get away again afterwards. The binding energy is the free atom's and the empty sheet's, less that of the deepest minimum that counts, which needn't lie on the path. A height is over the sheet's middle plane, as that lies about the atom. The solid metal is fcc Cu.", "empty_sheet": {"cell": "W26Se54", "unstrained_lattice_constant_A": 3.299, "faces_are_alike": false, "widest_straight_channel_radius_to_the_nuclei_A": 1.87, "cell_moment_muB": {"r²SCAN+rVV10": 0.0, "HSE06+rVV10": 0.0, "rev-vdW-DF2": 0.0, "RPBE": 0.0}, "highest_filled_and_lowest_empty_level_from_the_upper_vacuum_eV": {"r²SCAN+rVV10": [-5.15, -4.73], "HSE06+rVV10": [-5.41, -4.64]}, "about": "This is the lowest form that was found from starts near the plain cut. One whose atoms have hopped to other sites could be lower.", "largest_move_as_the_opening_relaxed_A": 0.28}, "free_atom_moment_muB": {"r²SCAN+rVV10": 1.0, "HSE06+rVV10": 1.0, "rev-vdW-DF2": 1.0, "RPBE": 1.0}, "outcome": "In r²SCAN+rVV10 the cell's moment is 1 μB at the upper landing and 3 at the top, so the barrier assumes that the spin changes freely on the way. In r²SCAN+rVV10 the opening holds the atom 3.8 eV more tightly than the perfect sheet does, so getting away costs more than passing.", "energies": {"barrier_from_above_eV": {"r²SCAN+rVV10": 0.08, "HSE06+rVV10": 0.04, "rev-vdW-DF2": 0.1, "RPBE": 0.08}, "barrier_from_below_eV": {"r²SCAN+rVV10": 0.08, "HSE06+rVV10": 0.04, "rev-vdW-DF2": 0.1, "RPBE": 0.08}, "binding_energy_eV": {"r²SCAN+rVV10": 5.07, "HSE06+rVV10": 4.76, "rev-vdW-DF2": 4.28, "RPBE": 3.62}, "top_over_the_free_atom_eV": {"r²SCAN+rVV10": -4.99, "HSE06+rVV10": -4.72, "rev-vdW-DF2": -4.18, "RPBE": -3.54}, "deepest_minimum_over_the_solid_metal_eV": {"r²SCAN+rVV10": -0.94}, "top_over_the_solid_metal_eV": {"r²SCAN+rVV10": -0.86}, "deepest_minimum_over_an_adatom_on_the_perfect_sheet_eV": {"r²SCAN+rVV10": -3.75, "HSE06+rVV10": -3.84, "rev-vdW-DF2": -3.29, "RPBE": -3.17}, "top_over_an_adatom_on_the_perfect_sheet_eV": {"r²SCAN+rVV10": -3.67, "HSE06+rVV10": -3.8, "rev-vdW-DF2": -3.19, "RPBE": -3.09}}, "agreement": {"barrier_from_above": "The 4 functionals span 0.06 eV, and agree on the sign.", "binding_energy": "The 4 functionals span 1.45 eV (29% of r²SCAN+rVV10's value), and agree on the sign.", "top_over_the_free_atom": "The 4 functionals span 1.45 eV (29% of r²SCAN+rVV10's value), and agree on the sign."}, "landing_from_above": {"height_A": 0.24, "nearest_neighbours_A": {"Se": [2.4, 2.42, 2.44, 2.46, 2.52], "W": [2.95, 2.96]}, "guest_hirshfeld_moment_muB": 0.27, "guest_bader_charge_e": 0.49, "largest_move_of_a_sheet_atom_A": 0.58, "cell_moment_muB": {"r²SCAN+rVV10": 1.0, "HSE06+rVV10": 1.0, "rev-vdW-DF2": 1.0, "RPBE": 1.0}, "highest_filled_and_lowest_empty_level_from_the_upper_vacuum_eV": {"r²SCAN+rVV10": [-5.01, -4.66], "HSE06+rVV10": [-5.28, -4.58]}}, "landing_from_below": {"height_A": -0.24, "nearest_neighbours_A": {"Se": [2.4, 2.42, 2.44, 2.46, 2.53], "W": [2.95, 2.96]}, "guest_hirshfeld_moment_muB": 0.27, "guest_bader_charge_e": 0.49, "largest_move_of_a_sheet_atom_A": 0.48, "cell_moment_muB": {"r²SCAN+rVV10": 1.0, "HSE06+rVV10": 1.0, "rev-vdW-DF2": 1.0, "RPBE": 1.0}, "highest_filled_and_lowest_empty_level_from_the_upper_vacuum_eV": {"r²SCAN+rVV10": [-5.04, -4.69], "HSE06+rVV10": [-5.31, -4.61]}}, "top_of_the_path": {"height_A": -0.0, "nearest_neighbours_A": {"Se": [2.43, 2.43, 2.44, 2.44], "W": [2.96, 2.97]}, "guest_hirshfeld_moment_muB": 0.37, "guest_bader_charge_e": 0.52, "largest_move_of_a_sheet_atom_A": 0.3, "cell_moment_muB": {"r²SCAN+rVV10": 3.0, "HSE06+rVV10": 3.0, "rev-vdW-DF2": 3.0, "RPBE": 3.0}, "about_the_moments": "On the finer k-mesh r²SCAN+rVV10 gives the cell 1.0 μB, so these moments, and the splitting of any levels, come partly from the coarser one.", "highest_filled_and_lowest_empty_level_from_the_upper_vacuum_eV": {"r²SCAN+rVV10": [-5.01, -4.76], "HSE06+rVV10": [-5.26, -4.69]}, "energy_of_bending_the_sheet_alone_eV": 0.23}, "path": {"about": "From above to below, in r²SCAN+rVV10, without the finer mesh. Energies count from the landing from above, and the images' include the smearing's entropy.", "steps": [{"minimum_eV": 0.0, "height_A": 0.24, "nearest_neighbours_A": {"Se": [2.4, 2.42, 2.44, 2.46, 2.52], "W": [2.95, 2.96]}}, {"hop": "climbed", "top_eV": 0.07, "images_height_A": [0.26, 0.15, -0.0, -0.14, -0.24], "images_eV": [0.0, 0.03, 0.08, 0.04, 0.0], "images_cell_moment_muB": [1.0, 1.0, 1.0, 1.0, 1.0]}, {"minimum_eV": 0.0, "height_A": -0.24, "nearest_neighbours_A": {"Se": [2.4, 2.42, 2.44, 2.46, 2.53], "W": [2.95, 2.96]}}], "crosses_this_far_from_the_axis_A": 0.5, "higher_paths_tops_eV": [0.16, 0.16]}, "structures": {"about": "Cartesian positions in Å, from r²SCAN+rVV10, of the guest and of 24 of the sheet's atoms about its way.", "cell": [[14.846, 8.572, 0.0], [-14.846, 8.572, 0.0], [0.0, 0.0, 17.0]], "empty": ["W 3.34 -0.06 0.00", "Se 4.99 -0.98 1.66", "Se 5.00 -0.96 -1.69", "Se -3.28 1.87 1.69", "Se -3.23 1.89 -1.60", "Se 1.62 -0.92 1.52", "Se 1.77 -1.02 -1.77", "W -1.61 2.90 0.11", "Se 0.00 2.09 1.87", "Se 0.00 1.78 -1.42", "Se -1.64 4.77 -1.61", "W 1.61 2.90 0.11", "Se 3.28 1.87 1.69", "Se 3.23 1.90 -1.60", "Se 1.67 4.84 1.73", "Se 1.64 4.77 -1.61", "W -1.73 -2.85 -0.11", "Se 0.00 -3.72 1.54", "Se 0.00 -3.79 -1.74", "W 1.73 -2.85 -0.12", "Se 3.31 -3.81 1.62", "W -3.34 -0.06 0.00", "Se -1.63 -0.92 1.52", "Se -1.76 -1.02 -1.76"], "landing_from_above": ["Cu 0.01 -0.51 0.28", "W 3.40 0.00 0.03", "Se 5.01 -0.97 1.70", "Se 4.97 -0.98 -1.66", "Se -3.26 1.93 1.61", "Se -3.32 1.88 -1.71", "Se 1.81 -1.02 1.78", "Se 1.64 -0.92 -1.51", "W -1.65 2.90 -0.13", "Se 0.00 1.75 1.41", "Se 0.01 2.06 -1.85", "Se -1.66 4.83 -1.74", "W 1.65 2.90 -0.12", "Se 3.27 1.94 1.62", "Se 3.32 1.88 -1.69", "Se 1.63 4.75 1.61", "Se 1.67 4.83 -1.74", "W -1.75 -2.88 0.10", "Se 0.00 -3.80 1.72", "Se 0.00 -3.75 -1.55", "W 1.75 -2.88 0.10", "Se 3.37 -3.87 1.73", "W -3.40 0.00 0.02", "Se -1.81 -1.02 1.79", "Se -1.63 -0.92 -1.48"], "landing_from_below": ["Cu 0.45 0.25 -0.28", "W 3.37 -0.07 -0.10", "Se 4.96 -0.96 1.64", "Se 5.04 -0.99 -1.73", "Se -3.29 1.93 1.71", "Se -3.31 1.86 -1.61", "Se 1.62 -0.96 1.51", "Se 1.79 -1.06 -1.78", "W -1.71 2.95 -0.02", "Se -0.02 1.87 1.48", "Se -0.02 2.08 -1.79", "Se -1.67 4.82 -1.70", "W 1.62 2.96 -0.10", "Se 3.24 1.87 1.55", "Se 3.29 1.90 -1.72", "Se 1.65 4.78 1.64", "Se 1.66 4.85 -1.73", "W -1.68 -2.88 0.12", "Se 0.03 -3.82 1.69", "Se -0.04 -3.80 -1.63", "W 1.70 -2.95 -0.03", "Se 3.33 -3.82 1.66", "W -3.34 -0.02 0.13", "Se -1.78 -1.04 1.84", "Se -1.51 -0.87 -1.41"], "top_of_the_path": ["Cu 0.43 0.24 0.00", "W 3.38 -0.07 0.00", "Se 5.00 -0.98 1.69", "Se 5.00 -0.98 -1.69", "Se -3.30 1.90 1.66", "Se -3.30 1.90 -1.66", "Se 1.71 -1.00 1.65", "Se 1.71 -1.00 -1.65", "W -1.71 2.93 0.00", "Se -0.01 1.98 1.65", "Se -0.01 1.98 -1.65", "Se -1.65 4.81 -1.68", "W 1.62 2.96 0.00", "Se 3.27 1.89 1.64", "Se 3.27 1.89 -1.64", "Se 1.65 4.82 1.69", "Se 1.65 4.81 -1.69", "W -1.68 -2.88 0.00", "Se -0.01 -3.81 1.66", "Se -0.01 -3.81 -1.66", "W 1.69 -2.94 0.00", "Se 3.34 -3.84 1.68", "W -3.34 -0.02 0.00", "Se -1.66 -0.96 1.64", "Se -1.66 -0.96 -1.64"]}, "run_times": ["relaxation with r²SCAN+rVV10 in our DFT code (3 atoms): 8 s on 8 vCPUs (AMD EPYC).", "starting structures, relaxed by the learned potential PET-MAD-S 1.6 (80 atoms): 45 s on 4 vCPUs (AMD EPYC).", "r²SCAN+rVV10 relaxations in our DFT code, with searches for lower electronic states, 30 runs (80 to 81 atoms): 159 to 1,409 s each on 16 vCPUs (AMD EPYC, Intel Xeon 6975P-C).", "a search for resting places and paths, by the learned potential PET-MAD-S 1.6 (81 atoms): 188 s on 8 vCPUs (AMD EPYC).", "r²SCAN+rVV10 climbing elastic band in our DFT code, with a search for lower electronic states at its top, 3 runs (81 atoms): 684 to 1,313 s each on 16 vCPUs (AMD EPYC).", "single points in our DFT code, with searches for lower electronic states, by r²SCAN+rVV10, rev-vdW-DF2, RPBE, 6 runs (1 to 81 atoms): 31 to 1,834 s each on 16 vCPUs (AMD EPYC).", "HSE06+rVV10 single point in our DFT code, started from r²SCAN+rVV10's, with searches for lower electronic states, 4 runs (1 to 81 atoms): 22 to 90 s each on one H200.", "HSE06+rVV10 single point in our DFT code, started from r²SCAN+rVV10's, with searches for lower electronic states (81 atoms): 132 s on one H100.", "single points in our DFT code, with searches for lower electronic states, by r²SCAN+rVV10 (80 atoms): 683 s on 16 vCPUs (Intel Xeon).", "r²SCAN+rVV10 relaxation of the solid metal in our DFT code (1 atoms): 8 s on 8 vCPUs (AMD EPYC)."]}